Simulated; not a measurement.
{"title": "On ZnF₂(110), SiCl(CH₃)₃ hands one Cl to one Zn atom, and leaves with one of the surface's halogen atoms", "sort": "barrier of a ligand exchange", "process": "A model of a step in thermal atomic layer etching. Materials and reagents are varied systematically, so this pair needn't be a known or workable etch.", "equation": "F* + SiCl(CH₃)₃ → Cl* + SiF(CH₃)₃", "notation": "A star marks what is bound to the surface. Each gas is the one written molecule, though some would condense or form dimers, as those of Al and Ga do strongly.", "surface": "ZnF₂(110). The reacting atom is one of the top Zn atoms, chosen for its low coordination. It starts with 5 F as neighbours, of which no F is terminal. Only paths that hand the ligand to that atom were searched.", "series": [{"series": "On fluorides and fluorinated surfaces, SiCl(CH₃)₃ hands one Cl to a metal atom, and leaves with one of the surface's halogen atoms", "what_changes": "the surface", "here": "ZnF₂(110)"}, {"series": "On the (110) face of a rutile difluoride, SiCl(CH₃)₃ hands one Cl to a metal atom, and leaves with one of the surface's halogen atoms", "what_changes": "the compound", "here": "ZnF₂"}, {"series": "On ZnF₂(110), a reagent hands one Cl to one Zn atom, and leaves with one of the surface's halogen atoms", "what_changes": "the reagent", "here": "SiCl(CH₃)₃"}, {"series": "On ZnF₂(110), a compound of Si hands one Cl to one Zn atom, and leaves with one of the surface's halogen atoms", "what_changes": "the ligands that stay", "here": "SiCl(CH₃)₃"}, {"series": "On ZnF₂(110), Si(CH₃)₃L hands one L to one Zn atom, and leaves with one of the surface's halogen atoms", "what_changes": "the ligand L", "here": "Cl"}], "method": {"slab": "The slab was cut from the crystal, at r²SCAN+rVV10's lattice, as a stoichiometric and nonpolar one whose ending the learned potential PET-MAD chose. Both its sides were relaxed in r²SCAN+rVV10 before its lowest atoms were held. For this record DFT relaxed all but the 40 held atoms of the slab's 144 (Zn₄₈F₉₆), in a periodic cell of 13.24 by 14.13 Å at 62° (1.65 nm²) that is 27.5 Å high.", "dft": "Plane-wave PAW DFT, with a cutoff of 570 eV (around which the plane waves fade out), the Γ point alone, Gaussian smearing of 0.02 eV and a dipole correction. Each gas is one molecule in a box, at the same cutoff. Structures were converged on r²SCAN+rVV10's own forces, to 0.03 eV/Å unless a doubt says otherwise, by our optimiser, in which a learned potential only chooses the next point. Each energy is then a single point with a search for lower electronic states, magnetic ones included. The values in HSE06-D3(BJ), rev-vdW-DF2, RPBE and ωB97M-V are such single points on r²SCAN+rVV10's structures, and not those methods' own minima or saddles. RPBE has no dispersion term, so can put a state that dispersion binds, as it does a large adsorbed molecule, far too high.", "search": "Paths were searched with the potential PET-MAD (PET-MAD-S 1.6, learned from r²SCAN without spin), with D3(BJ) added. From 16 choices of reacting atoms it relaxed 213 poses with the bonds half made, tried to climb from 36 of them to saddles, and drove the bonds from 20 other starts, and found 21 paths, repeats included. The choices were of these sorts: Si goes to a bridging F that isn't bonded to that Zn atom; Si goes to a bridging F of the same Zn atom. 3 of the lowest paths were then tried in DFT. The record gives one that runs downhill from the gas if there is one, and otherwise the lowest, preferring those without side reactions. Each saddle has a negative curvature in DFT, and was followed down on both sides. A lower path, or another reaction altogether, may exist. Any barrier between the gas and the path's start wasn't searched for in DFT. Where a path's products lie above its saddle, it was ranked mostly by their energy in the potential. The potential also searched for deeper bound states, from about 30 starts in which the ligand had already passed.", "zero_point_terms": "They are harmonic, from the vibrations of 14 atoms at and around the reacting bonds, with all the others held. None is given for a value whose free molecule isn't wholly among those atoms.", "warnings": "The optimiser's points go through the program's interface for dynamics, which can warn of a trajectory's energy whenever the search jumps to an unrelated structure. A real change of electronic state at a given structure shows against its single point, and is then listed as a doubt."}, "known_errors": ["This sort missed our check against the temperatures at which chlorosilanes begin to exchange Cl for F on fluoride powders, which tests only an order. Over 14 cases, the path's highest point over the free reagent in r²SCAN+rVV10 put 16 of 22 like pairs (73%) in the measured order, where the mark was 75% and chance gives 50%. No other reagent or sort of surface was tested. Si(CH₃)₄, which doesn't react, lay above SiCl₄ on 5 of the 5 fluorides that have both values, where the mark was 5 of 6. No single step's measured barrier was found.", "A search with twice the effort and another seed led DFT to a highest saddle or a product over 0.1 eV lower in 8 of 28 repeated cases (by up to 1.19 eV), and to another sort of outcome in 3. On bare oxides alone, it found a lower one in 4 of 7. A finer k-mesh changed 14 cases' energies by 0.003 eV on average (0.4% of their mean size), and by at most 0.01.", "Molecules and crystals passed our check of the changes between like cases, against measured or tabulated enthalpies, which include the vibrations that these energies lack. r²SCAN+rVV10's mean errors, with their shares of the enthalpies' mean size, were 0.17 eV (5%) for 19 sublimations of halides, 0.10 eV (9%) for 13 gaseous dimers and adducts, 0.31 eV (33%) for 9 gas reactions that each exchange two to four F for Cl (half of it from InF₃ alone) and 0.33 eV (35%) for 4 reactions that form gaseous acetylacetonates. In the first two groups its values mostly lie above the enthalpies. On r²SCAN+rVV10's structures the four shares were 4, 8, 50 and 52% in HSE06-D3(BJ); 11, 10, 39 and 46% in rev-vdW-DF2; 43, 42, 41 and 53% in RPBE; 4, 5, 35 and 24% in ωB97M-V.", "Energies are electronic ones, extrapolated to no smearing, with no zero-point, thermal or entropy terms and no spin–orbit coupling. They hold for this slab and coverage, and the slab's size wasn't varied for this case."], "reacting_bonds": {"site_and_mechanism": "Si goes to a bridging F that isn't bonded to that Zn atom", "bonds_to_form": ["Cl146–Zn43", "Si145–F134"], "bonds_to_break": ["Si145–Cl146"]}, "outcome": "One saddle was found on the path. Off this path, a larger rise is the leaving molecule's desorption (with any later settling of the surface), after the exchange, from the most strongly bound state that a separate search found.", "values": [{"quantity": "barrier", "definition": "The energy of the saddle less that of the adsorbed complex. The path itself starts 0.20 eV above the latter, and no barrier between those two was calculated.", "eV": {"r²SCAN+rVV10": 0.93, "HSE06-D3(BJ)": 0.92, "rev-vdW-DF2": 0.86, "RPBE": 0.87, "ωB97M-V": 0.89}, "agreement": "The slab's 4 methods with dispersion span 0.07 eV, or 8% of r²SCAN+rVV10's value.", "zero_point_term_to_add_eV": {"r²SCAN+rVV10": -0.02}}, {"quantity": "saddle's energy from the gas", "definition": "The energy of the saddle less that of the reactants apart. It's negative where the saddle lies below the gas's level.", "eV": {"r²SCAN+rVV10": -0.2, "HSE06-D3(BJ)": -0.11, "rev-vdW-DF2": -0.03, "RPBE": 1.01, "ωB97M-V": -0.16}, "agreement": "The slab's 4 methods with dispersion agree on the sign, and span 0.17 eV, or 85% of r²SCAN+rVV10's value. RPBE, without dispersion, has the opposite sign to r²SCAN+rVV10."}, {"quantity": "reverse barrier", "definition": "The energy of the saddle less that of the path's end.", "eV": {"r²SCAN+rVV10": 1.03, "HSE06-D3(BJ)": 1.03, "rev-vdW-DF2": 0.94, "RPBE": 0.87, "ωB97M-V": 1.03}, "agreement": "The slab's 4 methods with dispersion span 0.09 eV, or 9% of r²SCAN+rVV10's value.", "zero_point_term_to_add_eV": {"r²SCAN+rVV10": -0.02}}, {"quantity": "largest rise", "definition": "Each method's own largest rise from one state to a later one, between the reactants and the products, among the path's states that it calculated. In r²SCAN+rVV10 it's from the adsorbed complex to the saddle.", "eV": {"r²SCAN+rVV10": 0.93, "HSE06-D3(BJ)": 0.92, "rev-vdW-DF2": 0.86, "RPBE": 1.01, "ωB97M-V": 0.89}, "agreement": "The slab's 4 methods with dispersion span 0.07 eV, or 8% of r²SCAN+rVV10's value.", "zero_point_term_to_add_eV": {"r²SCAN+rVV10": -0.02}}, {"quantity": "adsorption energy", "definition": "The energy of the adsorbed complex less that of the reactants apart. It's negative where the gas binds, before it reacts. Only places near the reacting sites were searched.", "eV": {"r²SCAN+rVV10": -1.13, "HSE06-D3(BJ)": -1.03, "rev-vdW-DF2": -0.89, "RPBE": 0.14, "ωB97M-V": -1.05}, "agreement": "The slab's 4 methods with dispersion agree on the sign, and span 0.24 eV, or 21% of r²SCAN+rVV10's value. RPBE, without dispersion, has the opposite sign to r²SCAN+rVV10."}, {"quantity": "reaction energy", "definition": "The energy of the products apart less that of the reactants apart. It's negative where the step releases energy. The surface after was relaxed from this path's end, and may not be in its lowest form.", "eV": {"r²SCAN+rVV10": -0.5, "HSE06-D3(BJ)": -0.5, "rev-vdW-DF2": -0.45, "RPBE": -0.29, "ωB97M-V": -0.49}, "agreement": "The slab's 4 methods with dispersion agree on the sign, and span 0.05 eV, or 10% of r²SCAN+rVV10's value. RPBE, without dispersion, has the same sign as r²SCAN+rVV10."}, {"quantity": "reaction energy before anything leaves", "definition": "The energy of the path's end less that of the reactants apart.", "eV": {"r²SCAN+rVV10": -1.23, "HSE06-D3(BJ)": -1.14, "rev-vdW-DF2": -0.97, "RPBE": 0.15, "ωB97M-V": -1.2}, "agreement": "The slab's 4 methods with dispersion agree on the sign, and span 0.26 eV, or 21% of r²SCAN+rVV10's value. RPBE, without dispersion, has the opposite sign to r²SCAN+rVV10."}, {"quantity": "desorption energy of what leaves", "definition": "The energy of the products apart less that of the path's end. It includes the surface's relaxation afterwards, and no barrier to it was searched for.", "eV": {"r²SCAN+rVV10": 0.72, "HSE06-D3(BJ)": 0.64, "rev-vdW-DF2": 0.51, "RPBE": -0.44, "ωB97M-V": 0.7}, "agreement": "The slab's 4 methods with dispersion agree on the sign, and span 0.21 eV, or 29% of r²SCAN+rVV10's value. RPBE, without dispersion, has the opposite sign to r²SCAN+rVV10."}, {"quantity": "reaction energy once the surface has settled", "definition": "The same equation's energy, with the surface after in the lowest form that a separate search found for the ligand on that atom. It was relaxed by DFT, at a cutoff of 570 eV throughout, and no path to it was calculated. This record's doubts don't cover that form.", "eV": {"r²SCAN+rVV10": -0.65, "rev-vdW-DF2": -0.65, "RPBE": -0.43, "HSE06-D3(BJ)": -0.6, "ωB97M-V": -0.67}, "agreement": "The slab's 4 methods with dispersion agree on the sign, and span 0.07 eV, or 11% of r²SCAN+rVV10's value. RPBE, without dispersion, has the same sign as r²SCAN+rVV10."}, {"quantity": "energy of the deepest bound state that a separate search found", "definition": "From the reactants apart. The potential proposed it, and DFT relaxed it. The way into it wasn't calculated. In it the exchange is done, and the molecule that is to leave is still adsorbed. It has the bonds Zn36–Cl146 2.33, Zn38–Cl146 2.33, Zn42–F134 2.06, F134–Si145 1.66, Si145–C147 1.84, Si145–C151 1.86 and Si145–C155 1.84 Å.", "eV": {"r²SCAN+rVV10": -1.9, "HSE06-D3(BJ)": -1.79, "rev-vdW-DF2": -1.58, "RPBE": -0.43, "ωB97M-V": -1.84}, "agreement": "The slab's 4 methods with dispersion agree on the sign, and span 0.32 eV, or 17% of r²SCAN+rVV10's value. RPBE, without dispersion, has the same sign as r²SCAN+rVV10."}, {"quantity": "rise from that state", "definition": "The energy of the leaving gas and the surface that this state leaves (which is lower than the surface after the step), less that state's. It is the leaving molecule's desorption (with any later settling of the surface), after the exchange, from the most strongly bound state that a separate search found. It matters only if the molecule reaches that state. The other values count from the path's own states.", "eV": {"r²SCAN+rVV10": 1.22, "HSE06-D3(BJ)": 1.11, "rev-vdW-DF2": 0.95, "RPBE": -0.02, "ωB97M-V": 1.17}, "agreement": "The slab's 4 methods with dispersion span 0.27 eV, or 22% of r²SCAN+rVV10's value."}], "notes": ["No rate is given, since the barrier or the vibrations that were calculated don't support one."], "states": {"about": "All of these are r²SCAN+rVV10's, unless a key names another method. An atom's number is its place in the cell, and a bonded neighbour is any atom within about 1.3 times the sum of the covalent radii, which at a saddle can be a mere contact. Energies count from the surface before the step, with any arriving gas far away. An imaginary wavenumber is from DFT's curvature along a direction that the optimiser's model gave, so its size is a lower limit. A slab's gap and edges are those of the whole thin slab at its k-points, surface states and underside included, so they aren't the material's own. Where a molecule has no bound empty level, its LUMO is a state of its box. The dipole is the whole cell's, and is positive where its positive end is on top.", "in_order": [{"state": "the surface before the step", "is": "a minimum", "bonded_neighbours_Å": {"Zn43": "F87 1.96, F100 2.00, F97 2.00, F120 2.00, F123 2.00", "F134": "Zn36 1.93, Zn38 1.93"}, "bader_charges_e": {"Zn43": 1.52, "F134": -0.75}, "gap_eV": {"r²SCAN+rVV10": 3.8, "HSE06-D3(BJ)": 5.56}, "band_edges_from_the_vacuum_eV": {"r²SCAN+rVV10": {"highest_filled": -8.33, "lowest_empty": -4.53}, "HSE06-D3(BJ)": {"highest_filled": -9.63, "lowest_empty": -4.06}}, "dipole_e_Å": -0.01}, {"state": "the arriving gas", "is": "a molecule of SiC₃H₉Cl", "lengths_Å": {"Si145–Cl146": 2.08}, "bonded_neighbours_Å": {"Si145": "C151 1.86, C147 1.86, C155 1.86, Cl146 2.08", "Cl146": "Si145 2.08"}, "bader_charges_e": {"Si145": 2.96, "Cl146": -0.81}, "homo_lumo_gap_eV": {"r²SCAN+rVV10": 7.08, "HSE06-D3(BJ)": 7.34}}, {"state": "the adsorbed complex", "is": "a minimum off the path, the lowest that was found with the gas whole, which may lie at another site", "energy_eV": -1.13, "lengths_Å": {"Si145–Cl146": 2.14, "Cl146–Zn43": 2.46, "H149–Zn44": 2.22}, "bonded_neighbours_Å": {"Zn43": "F87 2.02, F100 2.03, F123 2.03, F97 2.04, F120 2.04, Cl146 2.46", "Zn44": "F91 1.97, F123 1.99, F100 2.01, F126 2.01, F103 2.02", "Si145": "C155 1.84, C151 1.85, C147 1.86, Cl146 2.14", "Cl146": "Si145 2.14, Zn43 2.46", "H149": "C147 1.10"}, "bader_charges_e": {"Zn43": 1.49, "Zn44": 1.5, "Si145": 2.94, "Cl146": -0.73, "H149": 0.04, "sum over the atoms from the gas": 0.15}, "gap_eV": {"r²SCAN+rVV10": 3.83, "HSE06-D3(BJ)": 5.34}, "dipole_e_Å": 0.82}, {"state": "the path's start", "is": "a minimum", "energy_eV": -0.94, "lengths_Å": {"Cl146–Zn43": 2.45, "Si145–F134": 3.64, "Si145–Cl146": 2.15}}, {"state": "the saddle", "is": "a saddle", "energy_eV": -0.2, "lengths_Å": {"Cl146–Zn43": 2.31, "Si145–F134": 2.2, "Si145–Cl146": 2.42}, "angles_deg": {"Si145–Cl146–Zn43": 124, "Cl146–Si145–F134": 75}, "imaginary_wavenumber_per_cm": 138, "bonded_neighbours_Å": {"Zn43": "F120 2.06, F97 2.06, F87 2.07, F100 2.07, F123 2.08, Cl146 2.31", "F134": "Zn36 2.04, Zn38 2.05, Si145 2.20", "Si145": "C151 1.85, C155 1.87, C147 1.87, F134 2.20, Cl146 2.42", "Cl146": "Zn43 2.31, Si145 2.42"}, "bader_charges_e": {"Zn43": 1.47, "F134": -0.81, "Si145": 2.89, "Cl146": -0.66}, "gap_eV": {"r²SCAN+rVV10": 3.38, "HSE06-D3(BJ)": 4.46}, "dipole_e_Å": 0.45}, {"state": "the path's end", "is": "a minimum", "energy_eV": -1.23, "lengths_Å": {"Cl146–Zn43": 2.18, "Si145–F134": 1.69, "Si145–Cl146": 3.89}, "bonded_neighbours_Å": {"Zn43": "F100 2.08, F97 2.08, F87 2.12, F120 2.14, F123 2.14, Cl146 2.18", "F134": "Si145 1.69, Zn36 2.29, Zn38 2.29", "Si145": "F134 1.69, C151 1.84, C155 1.84, C147 1.87", "Cl146": "Zn43 2.18"}, "bader_charges_e": {"Zn43": 1.42, "F134": -0.88, "Si145": 3.03, "Cl146": -0.66}, "gap_eV": {"r²SCAN+rVV10": 2.71, "HSE06-D3(BJ)": 3.79}, "dipole_e_Å": 0.32}, {"state": "the surface after the step", "is": "a minimum", "lengths_Å": {"Cl146–Zn43": 2.59}, "bonded_neighbours_Å": {"Zn43": "F87 2.03, F123 2.05, F120 2.05, F97 2.07, F100 2.07, Cl146 2.59", "Cl146": "Zn36 2.42, Zn38 2.42, Zn43 2.59"}, "bader_charges_e": {"Zn43": 1.49, "Cl146": -0.61}, "gap_eV": {"r²SCAN+rVV10": 3.81, "HSE06-D3(BJ)": 5.38}, "band_edges_from_the_vacuum_eV": {"r²SCAN+rVV10": {"highest_filled": -8.28, "lowest_empty": -4.48}, "HSE06-D3(BJ)": {"highest_filled": -9.39, "lowest_empty": -4.0}}, "dipole_e_Å": 0.04, "other_bonds_since_the_reactants": "Zn36–Cl146 and Zn38–Cl146 formed"}, {"state": "the leaving gas", "is": "a molecule of SiC₃H₉F", "lengths_Å": {"Si145–F134": 1.61}, "bonded_neighbours_Å": {"F134": "Si145 1.61", "Si145": "F134 1.61, C147 1.86, C155 1.86, C151 1.86"}, "bader_charges_e": {"F134": -0.88, "Si145": 3.06}, "homo_lumo_gap_eV": {"r²SCAN+rVV10": 7.31, "HSE06-D3(BJ)": 7.63}}]}, "structures": {"about": "Positions in Å of the reacting groups and the atoms that hold them, with the vacuum along +z. The minima and saddles are r²SCAN+rVV10's. The slab is periodic in its plane, so two bonded atoms may be printed a cell apart.", "the path's start": "Zn36 6.69 4.68 13.94; Zn38 6.69 7.81 13.94; Zn43 9.99 6.24 13.98; F87 9.84 6.24 11.94; F97 11.25 4.64 13.78; F100 11.25 7.84 13.77; F120 8.75 4.63 14.08; F123 8.75 7.86 14.07; F134 6.65 6.24 15.11; Si145 8.97 6.27 17.92; Cl146 10.48 6.28 16.38; C147 7.95 7.79 17.71; H148 7.37 7.77 16.80; H149 7.26 7.88 18.55; H150 8.57 8.70 17.70; C151 8.05 4.68 17.76; H152 7.52 4.61 16.81; H153 8.71 3.82 17.86; H154 7.30 4.62 18.55; C155 10.03 6.33 19.45; H156 10.70 5.47 19.50; H157 10.62 7.24 19.48; H158 9.39 6.31 20.33", "the saddle": "Zn36 6.65 4.64 13.91; Zn38 6.65 7.83 13.87; Zn43 9.85 6.26 14.01; F87 9.89 6.22 11.95; F97 11.16 4.67 13.95; F100 11.17 7.84 13.87; F120 8.66 4.57 13.89; F123 8.64 7.91 13.65; F134 6.89 6.24 15.15; Si145 7.28 6.51 17.29; Cl146 9.45 6.66 16.26; C147 5.49 7.06 17.15; H148 4.88 6.33 16.63; H149 5.11 7.18 18.17; H150 5.41 8.03 16.65; C151 7.42 4.73 17.77; H152 7.27 4.06 16.92; H153 8.40 4.53 18.21; H154 6.65 4.51 18.51; C155 7.97 7.70 18.57; H156 8.96 7.43 18.92; H157 8.01 8.71 18.16; H158 7.28 7.72 19.42", "the path's end": "Zn36 6.68 4.57 13.80; Zn38 6.68 7.91 13.79; Zn43 10.00 6.24 14.10; F87 9.86 6.24 11.99; F97 11.24 4.60 13.74; F100 11.23 7.88 13.75; F120 8.65 4.59 13.88; F123 8.65 7.89 13.89; F134 6.59 6.24 15.36; Si145 6.10 6.25 16.98; Cl146 9.92 6.22 16.28; C147 4.24 6.27 16.80; H148 3.87 5.37 16.31; H149 3.75 6.31 17.78; H150 3.91 7.16 16.26; C151 6.74 4.70 17.74; H152 6.32 3.80 17.29; H153 7.83 4.67 17.64; H154 6.50 4.70 18.81; C155 6.78 7.78 17.73; H156 7.86 7.79 17.64; H157 6.38 8.68 17.28; H158 6.53 7.79 18.80", "the deeper bound state": "Zn36 6.69 4.64 13.99; Zn38 6.68 7.85 14.00; Zn42 10.00 3.11 13.87; Zn43 10.00 6.25 13.83; F87 9.85 6.27 11.86; F97 11.25 4.70 13.75; F100 11.23 7.83 13.87; F120 8.74 4.70 13.97; F123 8.76 7.84 14.07; F134 10.15 3.16 15.93; Si145 10.16 4.18 17.24; Cl146 6.51 6.24 15.68; C147 11.70 3.75 18.15; H148 12.57 3.86 17.49; H149 11.85 4.40 19.01; H150 11.68 2.71 18.50; C151 10.21 5.90 16.54; H152 11.12 6.04 15.93; H153 9.27 6.12 16.02; H154 10.28 6.65 17.34; C155 8.57 3.82 18.11; H156 8.41 4.51 18.94; H157 7.73 3.93 17.42; H158 8.56 2.80 18.50"}, "run_times": ["search for a molecule's low forms with the learned potential OrbMol-v2, 2 runs (14 atoms): 22 to 32 s each on 8 vCPUs (AMD EPYC).", "search for the step's paths with the learned potential PET-MAD and D3(BJ) (158 atoms): 6,231 s on 16 vCPUs (AMD EPYC).", "r²SCAN+rVV10 relaxation, with the learned potential PET-MAD choosing the steps, 13 runs (144 to 158 atoms): 40 to 263 s each on 16 vCPUs (AMD EPYC, Intel Xeon, Intel Xeon 6975P-C, Intel Xeon Platinum 8488C).", "r²SCAN+rVV10 single point, with a search for lower electronic states, 16 runs (144 to 158 atoms): 68 to 235 s each on 16 vCPUs (AMD EPYC, AMD EPYC 9755, Intel Xeon 6975P-C).", "r²SCAN+rVV10 relaxation of a molecule in the DFT code, with the learned potential PET-MAD choosing the steps, 3 runs (14 atoms): 24 to 39 s each on 8 vCPUs (AMD EPYC, AMD EPYC 9755, Intel Xeon).", "r²SCAN+rVV10 single point of a molecule in the DFT code, with a search for lower electronic states, 5 runs (14 atoms): 28 to 63 s each on 8 vCPUs (AMD EPYC, AMD EPYC 9755, Intel Xeon).", "r²SCAN+rVV10 search for saddles and their ends in the DFT code, with the learned potential PET-MAD choosing the steps (158 atoms): 1,897 s on 16 vCPUs (AMD EPYC 9755).", "rev-vdW-DF2 single point of a molecule in the DFT code, with a search for lower electronic states, 4 runs (14 atoms): 29 to 47 s each on 8 vCPUs (AMD EPYC, AMD EPYC 9755, Intel Xeon).", "RPBE single point of a molecule in the DFT code, with a search for lower electronic states, 4 runs (14 atoms): 9 to 30 s each on 8 vCPUs (AMD EPYC, AMD EPYC 9755).", "HSE06-D3(BJ) single point of a molecule in the DFT code, with a search for lower electronic states, 4 runs (14 atoms): 38 to 60 s each on 8 vCPUs (AMD EPYC, Intel Xeon).", "ωB97M-V single point of a molecule in the DFT code, with a search for lower electronic states, 2 runs (14 atoms): 121 to 158 s each on 8 vCPUs (AMD EPYC, AMD EPYC 9755).", "rev-vdW-DF2 single point, with a search for lower electronic states, 5 runs (144 to 158 atoms): 45 to 92 s each on 16 vCPUs (AMD EPYC).", "RPBE single point, with a search for lower electronic states, 5 runs (144 to 158 atoms): 37 to 101 s each on 16 vCPUs (AMD EPYC, Intel Xeon 6975P-C).", "HSE06-D3(BJ) single point, with a search for lower electronic states, 3 runs (144 to 158 atoms): 16 to 21 s each on one H100.", "ωB97M-V single point, with a search for lower electronic states, 2 runs (144 atoms): 36 to 44 s each on one H200.", "rev-vdW-DF2 single points on 4 structures in the DFT code, with a search for lower electronic states (158 atoms): 274 s on 16 vCPUs (AMD EPYC).", "RPBE single points on 4 structures in the DFT code, with a search for lower electronic states (158 atoms): 352 s on 16 vCPUs (AMD EPYC 9755).", "HSE06-D3(BJ) single points on 4 structures in the DFT code, with a search for lower electronic states (158 atoms): 87 s on one H100.", "ωB97M-V single points on 4 structures in the DFT code, with a search for lower electronic states (158 atoms): 183 s on one H100.", "r²SCAN+rVV10 force constants by finite differences in the DFT code, 5 runs (144 to 158 atoms): 554 to 2,190 s each on 16 vCPUs (AMD EPYC, AMD EPYC 9755).", "r²SCAN+rVV10 force constants by finite differences in the DFT code, 2 runs (14 atoms): 211 to 227 s each on 8 vCPUs (AMD EPYC, Intel Xeon).", "search for bound states with the learned potential PET-MAD and D3(BJ) (158 atoms): 355 s on 16 vCPUs (Intel Xeon).", "ωB97M-V single point, with a search for lower electronic states, 3 runs (144 to 158 atoms): 37 to 50 s each on one H100.", "HSE06-D3(BJ) single point, with a search for lower electronic states, 2 runs (144 atoms): 18 s each on one H200.", "search for low forms with the learned potential PET-MAD and D3(BJ) (144 atoms): 1,253 s on 16 vCPUs (Intel Xeon).", "r²SCAN+rVV10 relaxation of a molecule in the DFT code, with the learned potential OrbMol-v2 choosing the steps, 2 runs (14 atoms): 19 to 33 s each on 16 vCPUs (AMD EPYC).", "a run of the DFT code that needed more memory, 2 runs (14 atoms): 55 to 87 s each on 8 vCPUs (AMD EPYC).", "ωB97M-V single point of a molecule in the DFT code, with a search for lower electronic states, 2 runs (14 atoms): 18 to 19 s each on one H200."]}